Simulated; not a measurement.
{"formula": "LiCaI3", "space_group": "P2_1/m", "property": "effective masses", "method": {"name": "r²SCAN+rVV10 without spin–orbit coupling or phonons, as the bare bands' conductivity masses, averaged over each edge's carriers at 300 K", "program": "The DFT code and BoltzTraP2 26.3.1", "known_error": "In our tests against HSE06 with spin–orbit coupling, r²SCAN's mean masses were 8% off for the electrons of 12 semiconductors and 13% off for the holes of nine, which were mostly too light."}, "notes": ["A carrier's mass is the harmonic mean over directions.", "The distance to the next band is the least at one k-point, among the states within 0.1 eV of the edge.", "Spin–orbit coupling on its heavy atoms can change the masses markedly.", "The remaining notes are on the crystal's structure and ground state.", "The gap of a halide in r²SCAN+rVV10 is typically 25 to 35% too narrow, by our tests.", "With spin–orbit coupling a gap in r²SCAN+rVV10 is usually too narrow, so it needn't be nearer the real one than the gap without."], "values": {"electron_mass_mₑ": 0.8, "electron_masses_by_direction_mₑ": {"along b": 0.41, "at 8° from [10−1]": 1.0, "at 26° from the normal to the bc plane": 3.0}, "electron_density_of_states_mass_mₑ": 1.0, "effective_density_of_conduction_states_at_300_K_per_cm3": 2.5e+19, "conduction_bottom_at": "Γ", "distance_to_the_next_conduction_band_eV": 0.45, "hole_mass_mₑ": 1.3, "hole_masses_by_direction_mₑ": {"normal to the ab plane": 0.62, "along b": 1.8, "along a": 7.1}, "hole_density_of_states_mass_mₑ": 1.7, "effective_density_of_valence_states_at_300_K_per_cm3": 5.4e+19, "valence_top_at": "Γ", "distance_to_the_next_valence_band_eV": 0.08}, "structure": {"cell": {"a": 7.579, "b": 4.543, "c": 10.767, "beta": 93.02}, "sites": [["Li", "2e", 0.1313, 0.25, 0.415], ["Ca", "2e", 0.4016, 0.25, 0.8315], ["I", "2e", 0.0456, 0.25, 0.6665], ["I", "2e", 0.467, 0.25, 0.337], ["I", "2e", 0.7491, 0.25, 0.002]], "relaxed_in": "r²SCAN+rVV10", "starting_structure": "a calculated one from the Alexandria database"}, "ground_state": {"method": "r²SCAN+rVV10", "program": "dft", "energy_above_hull_meV_per_atom": 17, "magnetic_order": "none"}, "run_times": {"this_property": ["r²SCAN+rVV10 single point with band energies, 6 runs (10 atoms, 24 k-points): from 10 s (bands at 140 k-points) to 37 s (bands at 320 k-points) on 16 vCPUs (Intel Xeon), summing to 2.1 min.", "BoltzTraP2, band interpolation and Boltzmann transport (10 atoms, 7 bands, 662 irreducible k-points): 18 s on 4 vCPUs (AMD EPYC).", "Together these used 35 vCPU-minutes."]}}